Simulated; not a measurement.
{"material": "HfO2 with La on 12.5% of the cation sites and compensating vacancies on 3.12% of the O sites, as a (111) film at 0% biaxial strain", "wanted": "its permittivity, stiffness and piezoelectric constants", "series": ["HfO2 with 2n La on cation sites and n anion vacancies, in a cell of 32 formula units, as a (111) film at 0% strain: the number n changes", "Fluorite oxides with 4 La on cation sites and 2 anion vacancies, in a cell of 32 formula units, as a (111) film at 0% strain: the host changes", "HfO2 with 4 X on cation sites and 2 anion vacancies, in a cell of 32 formula units, as a (111) film at 0% strain: the element X changes", "HfO2 with 4 La on cation sites and 2 anion vacancies, in a cell of 32 formula units, as a (111) film: the strain changes"], "method": "Plane-wave PAW DFT in our DFT code, at 0 K, in a neutral periodic cell of 32 formula units, Hf28La4O62, with a smooth cutoff centred at 570 eV (510 in HSE06). Structures were searched with the learned potential PET-MAD, and relaxed on the forces of r²SCAN+rVV10. The cations are in one fixed quasi-random arrangement. Vacancies and guest anions are on the lowest sites that a search of each stress-free phase found. The search for the tetragonal phase leans against forms in which Hf and Zr lose their eighth bond, so such a form can lie lower. The film is a bulk cell with no surfaces, whose plane is held at this strain from the same composition's stress-free polar phase (positive is tensile). It can stretch and shear out of that plane. The other phases are clamped to that plane, each in the lowest of the orientations that fit it best. One that wasn't found may last in an orientation that fits less well. Values in r²SCAN, PBEsol and LDA are each relaxed again in that functional, on its own lattice. Gaps are between the last filled and the first empty level on four k-points that include Γ, after a search for lower electronic states, and HSE06's are on the r²SCAN+rVV10 structures. Optical permittivities and Born charges are by perturbation theory, on k-points that our DFT code refines. The ions' harmonic response, the stiffness and the Berry phases are by finite differences on the k-point (¼, ¼, ¼).", "definitions": "Permittivities are relative and at fixed strain, stiffnesses are at fixed field, and piezoelectric constants are the proper ones. All are those of one domain, with no part from moving walls, hopping defects or a change of phase. Axes 1, 2 and 3 are x, y and z, which lie along or near each cell's a, b and c. In the polar phase a is the long axis, and c points along the polarisation as counted from the fluorite structure. The tetragonal phase has a cell like the fluorite's, and its fourfold axis is that of its largest shift, which is usually a. d33f is along the normal of the film, with the plane across it clamped. A mean is a third of the trace. Stiffnesses are the slopes of the stress in the strained state, and C13 is that of σ3. The effective polar frequency is that at which one vibration with all the Born charges' strength would give the ions' part of the permittivity. The shifts are means along axis 3, for a field or a strain along it, and linearity is tested only there. Coordinations are Hoppe's effective ones.", "known_errors": ["Mean errors of r²SCAN+rVV10 against measurements at room temperature, with marks that were set beforehand: monoclinic and polar fluorites' static permittivity, 17% on 4 values (mark 25%); bulk yttria-stabilised zirconia's static permittivity, 21% on 4 values (mark 20%) and 44% on 1 change with doping, which misses; doped tetragonal and cubic films' static permittivity, 41% on 6 values (mark 25%), which misses; yttria-stabilised zirconia's optical permittivity, 9% on 1 value (mark 10%).", "For HfO2 and its alloys alone, the sizes were off by these amounts: static permittivity −31 to +145% (8 values).", "For ZrO2 and its alloys alone, the sizes were off by these amounts: static permittivity −11 to +27% (6 values); optical permittivity +9% (1 value).", "Laboratories differ by up to about half on these permittivities. Stiffnesses, piezoelectric constants, strained films and uncompensated vacancies weren't checked against measurements.", "Against denser k-meshes, in one or two doped cells, the semilocal permittivities, stiffnesses and e33 moved by 0.2% at most, and the shears' e by under 2%, but the one k-point splits tetragonal HfO2's two equal principal values by up to 6%.", "In 16 polar cells VASP, along our DFT code's patterns of shifts, differed on average by 2.9% in the ions' part of ε33, 3.7% in e33 and 0.6% in C33.", "In 3 doped hafnias, the standard deviation between two or three quasi-random arrangements was 0 to 2% in the monoclinic phase's mean static permittivity, 1 to 5% in the polar one's, 18 to 39% in the tetragonal one's and 7 to 43% in e33.", "In 5 doped zirconias, the standard deviation between two or three quasi-random arrangements was 0 to 1% in the monoclinic phase's mean static permittivity, 1 to 10% in the polar one's, 2 to 7% in the tetragonal one's and 3 to 32% in e33."], "doubts": ["Some of these results are doubtful; see the notes after them."], "phases": {"polar orthorhombic (Pca2₁)": {"mean_static_permittivity": {"r²SCAN+rVV10": 23.6, "r²SCAN": 24.5, "PBEsol": 25.1, "LDA": 24.0}, "static_permittivity_normal_to_the_film": {"r²SCAN+rVV10": 23.2, "r²SCAN": 23.8, "PBEsol": 24.1, "LDA": 22.8}, "static_permittivity_11_22_33": {"r²SCAN+rVV10": [22.3, 23.8, 24.8], "r²SCAN": [23.2, 24.6, 25.8], "PBEsol": [23.3, 25.6, 26.2], "LDA": [22.0, 24.8, 25.4]}, "mean_optical_permittivity": {"r²SCAN+rVV10": 4.67, "r²SCAN": 4.64, "PBEsol": 5.06, "LDA": 5.09}, "e33_C_per_m2": {"r²SCAN+rVV10": -0.32, "r²SCAN": -0.32, "PBEsol": -0.27, "LDA": -0.22}, "e31_C_per_m2": {"r²SCAN+rVV10": -0.78, "r²SCAN": -1.16, "PBEsol": -0.83, "LDA": -0.42}, "e32_C_per_m2": {"r²SCAN+rVV10": -1.01, "r²SCAN": -1.08, "PBEsol": -1.0, "LDA": -0.92}, "e15_C_per_m2": {"r²SCAN+rVV10": 0.0, "r²SCAN": -0.23, "PBEsol": 0.0, "LDA": 0.25}, "e24_C_per_m2": {"r²SCAN+rVV10": 0.59, "r²SCAN": 0.57, "PBEsol": 0.64, "LDA": 0.77}, "d33f_pm_per_V": {"r²SCAN+rVV10": -0.79, "r²SCAN": -0.87, "PBEsol": -0.89, "LDA": -0.72}, "C11_C22_C33_GPa": {"r²SCAN+rVV10": [322, 368, 373], "r²SCAN": [290, 360, 363], "PBEsol": [305, 353, 359], "LDA": [344, 375, 381]}, "C23_C13_C12_GPa": {"r²SCAN+rVV10": [135, 127, 130], "r²SCAN": [129, 113, 116], "PBEsol": [131, 121, 122], "LDA": [144, 141, 140]}, "C44_C55_C66_GPa": {"r²SCAN+rVV10": [76, 65, 88], "r²SCAN": [73, 52, 84], "PBEsol": [71, 59, 83], "LDA": [74, 67, 90]}, "gap_eV": {"r²SCAN+rVV10": 4.49, "r²SCAN": 4.53, "PBEsol": 3.97, "LDA": 3.91, "HSE06": 5.64}, "lattice_constants_A": {"r²SCAN+rVV10": [5.259, 5.092, 5.155], "r²SCAN": [5.278, 5.107, 5.167], "PBEsol": [5.25, 5.089, 5.152], "LDA": [5.199, 5.046, 5.112]}, "what_explains_them_in_r²SCAN+rVV10": {"angles_deg": [89.9, 90.0, 90.1], "volume_per_cation_site_A3": 34.52, "density_g_per_cm3": 9.841, "by_element": {"La": {"coordination": 7.4, "bond_A": 2.442, "bader_charge_e": 2.15, "mean_born_charge_e": 4.24, "shift_against_O_pm_per_MV_per_cm": 0.97, "shift_against_O_pm_per_percent_of_strain": -0.57}, "Hf": {"coordination": 6.4, "bond_A": 2.124, "bader_charge_e": 2.72, "mean_born_charge_e": 5.16, "shift_against_O_pm_per_MV_per_cm": 0.85, "shift_against_O_pm_per_percent_of_strain": -0.33}, "O": {"coordination": 3.2, "bond_A": 2.137, "bader_charge_e": -1.37, "mean_born_charge_e": -2.6}}, "mean_stress_in_the_plane_GPa": 0.0, "anions'_mean_polar_shift_A": 0.217, "vacancies'_and_guest_anions'_sites": [{"what": "anion vacancy", "bonded_sites": ["Hf", "Hf", "La"], "nearest_dopant_A": 2.0, "nearest_vacancy_A": 6.0}, {"what": "anion vacancy", "bonded_sites": ["Hf", "Hf", "Hf", "Hf"], "nearest_dopant_A": 4.1, "nearest_vacancy_A": 6.0}], "effective_polar_frequency_per_cm": 278, "ions'_part_of_the_permittivity_33": {"linear": 20.2, "between fields of ±1 MV/cm": 20.2}, "with_the_ions_clamped": {"e33_C_per_m2": 0.43, "C33_GPa": 428}, "ions'_part_of_e33_C_per_m2": {"linear": -0.74, "between strains of ±0.5%": -0.74}}}, "tetragonal (P4₂/nmc)": {"orientation": "It has its fourfold axis at about 55° to the film's normal.", "mean_static_permittivity": {"r²SCAN+rVV10": 30.0, "r²SCAN": 32.6, "PBEsol": 31.6, "LDA": 32.3}, "static_permittivity_normal_to_the_film": {"r²SCAN+rVV10": 26.7, "r²SCAN": 28.2, "PBEsol": 28.2, "LDA": 27.7}, "static_permittivity's_principal_values": {"r²SCAN+rVV10": [24.1, 24.8, 41.1], "r²SCAN": [24.6, 26.3, 47.0], "PBEsol": [26.0, 26.5, 42.4], "LDA": [26.8, 27.7, 42.6]}, "mean_optical_permittivity": {"r²SCAN+rVV10": 4.68, "r²SCAN": 4.65, "PBEsol": 5.08, "LDA": 5.12}, "gap_eV": {"r²SCAN+rVV10": 4.51, "r²SCAN": 4.57, "PBEsol": 4.02, "LDA": 3.93, "HSE06": 5.69}, "lattice_constants_A": {"r²SCAN+rVV10": [5.184, 5.134, 5.152], "r²SCAN": [5.197, 5.148, 5.169], "PBEsol": [5.176, 5.128, 5.149], "LDA": [5.134, 5.083, 5.099]}, "share_of_Hf_and_Zr_with_eight_bonds_of_those_that_vacancies_allow": {"r²SCAN+rVV10": 0.38, "r²SCAN": 0.33, "PBEsol": 0.38, "LDA": 0.52}, "note": "In r²SCAN+rVV10 it's nearer to the cubic phase than to the tetragonal one.", "what_explains_them_in_r²SCAN+rVV10": {"angles_deg": [89.5, 90.9, 90.5], "volume_per_cation_site_A3": 34.27, "density_g_per_cm3": 9.91, "by_element": {"La": {"coordination": 7.6, "bond_A": 2.443, "bader_charge_e": 2.15, "mean_born_charge_e": 4.22, "shift_against_O_pm_per_MV_per_cm": 0.78}, "Hf": {"coordination": 6.6, "bond_A": 2.134, "bader_charge_e": 2.73, "mean_born_charge_e": 5.2, "shift_against_O_pm_per_MV_per_cm": 0.84}, "O": {"coordination": 3.3, "bond_A": 2.15, "bader_charge_e": -1.37, "mean_born_charge_e": -2.62}}, "mean_stress_in_the_plane_GPa": -0.3, "anions'_mean_tetragonal_shift_along_a_b_c_A": [0.12, 0.05, 0.13], "vacancies'_and_guest_anions'_sites": [{"what": "anion vacancy", "bonded_sites": ["Hf", "Hf", "Hf", "Hf"], "nearest_dopant_A": 4.3, "nearest_vacancy_A": 6.3}, {"what": "anion vacancy", "bonded_sites": ["Hf", "Hf", "Hf", "Hf"], "nearest_dopant_A": 4.2, "nearest_vacancy_A": 6.3}], "effective_polar_frequency_per_cm": 241, "ions'_part_of_the_permittivity_33": {"linear": 20.6, "between fields of ±1 MV/cm": 20.6}}}, "monoclinic (P2₁/c)": {"not_found": "It distorted past our own limits for counting it as that phase. It ended 0.44 Å rms from the pure monoclinic phase, with 9 atoms over 0.7 Å from its sites, and 43% of the way to the polar phase."}}, "r²SCAN+rVV10_structure_of_the_polar_phase": {"cell_A": [[10.517, -0.003, 0.019], [-0.02, 10.185, 0.019], [-0.02, -0.003, 10.311]], "fractional_positions": {"La": "0.9934 0.0008 0.9913; 0.7577 0.5081 0.7558; 0.5007 0.5167 0.4974; 0.4917 0.2285 0.2558", "Hf": "0.9965 0.9881 0.5070; 0.0286 0.7501 0.7446; 0.0200 0.7514 0.2519; 0.9823 0.4921 0.9895; 0.9888 0.4869 0.4906; 0.0171 0.2611 0.7431; 0.9885 0.2574 0.2363; 0.7716 0.9901 0.7418; 0.7807 0.9913 0.2653; 0.7369 0.7686 0.0162; 0.7451 0.7603 0.5068; 0.7515 0.4836 0.2620; 0.7302 0.2622 0.0038; 0.7378 0.2527 0.5034; 0.4898 0.9877 0.9904; 0.4992 0.9916 0.5099; 0.4880 0.7588 0.7451; 0.5207 0.7835 0.2520; 0.4855 0.4916 0.0171; 0.5169 0.2566 0.7522; 0.2642 0.9972 0.7444; 0.2543 0.0011 0.2279; 0.2391 0.7504 0.9999; 0.2391 0.7469 0.4985; 0.2696 0.4819 0.7556; 0.2356 0.4819 0.2390; 0.2351 0.2589 0.0027; 0.2436 0.2617 0.5025", "O": "0.8509 0.8457 0.8692; 0.8910 0.8461 0.6268; 0.8847 0.8503 0.3817; 0.8759 0.8429 0.1358; 0.9577 0.5836 0.8107; 0.8329 0.5886 0.5428; 0.9228 0.5858 0.3033; 0.8045 0.5879 0.0068; 0.8809 0.3309 0.8819; 0.8949 0.3495 0.6147; 0.8605 0.3503 0.3714; 0.8723 0.3770 0.1250; 0.9374 0.0848 0.7853; 0.8229 0.0781 0.5630; 0.9517 0.0870 0.3353; 0.8368 0.1259 0.1152; 0.6052 0.8495 0.8833; 0.6315 0.8976 0.6315; 0.6376 0.8851 0.3867; 0.6389 0.9106 0.1329; 0.6188 0.6588 0.6387; 0.6590 0.6445 0.3462; 0.5771 0.6583 0.0980; 0.6078 0.3800 0.8880; 0.6398 0.3700 0.6330; 0.6280 0.3790 0.3772; 0.6277 0.3955 0.1288; 0.6867 0.1425 0.8295; 0.5702 0.1560 0.5747; 0.6818 0.1350 0.3436; 0.5796 0.1486 0.0584; 0.3572 0.8608 0.8678; 0.3852 0.8638 0.6094; 0.3851 0.8556 0.1154; 0.4554 0.5959 0.8504; 0.3374 0.6233 0.6257; 0.3999 0.7108 0.3822; 0.3242 0.5972 0.0965; 0.3683 0.3546 0.8796; 0.3814 0.3511 0.6330; 0.3456 0.4035 0.3773; 0.3639 0.3619 0.1225; 0.4363 0.0843 0.8177; 0.3296 0.0974 0.5794; 0.4279 0.9794 0.3245; 0.3398 0.0974 0.0711; 0.1231 0.8741 0.8650; 0.1412 0.8884 0.6214; 0.1393 0.8910 0.3731; 0.1391 0.8713 0.1261; 0.1927 0.6421 0.8389; 0.0815 0.6510 0.5733; 0.1660 0.6371 0.3387; 0.0699 0.6448 0.0806; 0.1219 0.3850 0.8734; 0.1391 0.3999 0.6221; 0.1012 0.3665 0.3657; 0.1151 0.3843 0.1159; 0.1747 0.1434 0.8444; 0.0855 0.1543 0.5743; 0.2620 0.1647 0.3334; 0.1120 0.1408 0.1267"}}, "notes_on_the_results": {"doubts": ["In LDA the polar cell lies 25% of the way from the pure phase to the antipolar phase, so its piezoelectric constants can be far from an undistorted one's.", "In every method the tetragonal cell has distorted with the cell's own period, and only 33 to 52% of the Hf and Zr that could have eight bonds keep them. That can halve its permittivity."]}, "run_times": ["one phase's search with PET-MAD, and its r²SCAN+rVV10 relaxations in our DFT code, 3 runs (94 atoms): 1,418 to 2,703 s each on 4 vCPUs (AMD EPYC).", "one phase's search with PET-MAD, and its r²SCAN+rVV10 relaxations in our DFT code, 3 runs (94 atoms): 2,529 to 3,217 s each on 8 vCPUs (AMD EPYC).", "one phase's r²SCAN+rVV10 relaxations in our DFT code as a clamped film, with starts and steps from PET-MAD, 3 runs (94 atoms): 259 to 782 s each on 8 vCPUs (AMD EPYC, Intel Xeon).", "r²SCAN+rVV10 relaxations and responses to fields and strains, for 2 phases, in our DFT code (94 atoms): 2,888 s on 16 vCPUs (AMD EPYC).", "the phases relaxed again in r²SCAN, in our DFT code, with steps from PET-MAD (94 atoms): 282 s on 8 vCPUs (Intel Xeon).", "r²SCAN relaxations and responses to fields and strains, for 2 phases, in our DFT code (94 atoms): 1,816 s on 16 vCPUs (AMD EPYC).", "the phases relaxed again in PBEsol, in our DFT code, with steps from PET-MAD (94 atoms): 229 s on 8 vCPUs (AMD EPYC).", "PBEsol relaxations and responses to fields and strains, for 2 phases, in our DFT code (94 atoms): 2,154 s on 16 vCPUs (AMD EPYC).", "the phases relaxed again in LDA, in our DFT code, with steps from PET-MAD (94 atoms): 414 s on 8 vCPUs (Intel Xeon).", "LDA relaxations and responses to fields and strains, for 2 phases, in our DFT code (94 atoms): 1,049 s on 16 vCPUs (AMD EPYC).", "HSE06 single points in our DFT code, with a search for lower electronic states (94 atoms): 24 s on one H100."]}